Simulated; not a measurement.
{"formula": "BaGa4Al3", "space_group": "P4/mmm", "property": "orbital make-up of the electronic states", "method": {"name": "r²SCAN, with Löwdin's projections of the states", "program": "our DFT code", "known_error": "In our tests on 61 crystals, our DFT code and VASP agreed within 0.05 eV on a centre and 1 point on a share nine times in ten, but another choice of orbitals often changes a share by 10 to 60% of itself, and typically moves a centre by 0.1 eV, or by 0.3 for an early metal's d and 0.7 for a metal's p."}, "notes": ["Our DFT code projects the states on free atoms' orbitals, made orthogonal by Löwdin's method, and our own script averages over energy, so counts and shares are approximate.", "A shell's centre is the mean energy of the middle 80% of its filled states, over all its element's atoms, and its marks are the means around their 10% and 90% points. Its count includes its share of the bonds, so a formally empty shell has one too.", "Energies are from the Fermi level, and states are counted down to −17 eV. A shell may have gaps between its marks, so its centre is a mean and needn't be a level. Weight in a distant band can pull a mark far out, and the centre too.", "Densities of states are of both spins, and are converged to about 5%, except beside narrow peaks and in dips. Those at the Fermi level are averaged over about 0.1 eV, so beside a steep edge they take in its tail.", "The rest of the states lies in shells that aren't named, such as most elements' outer s, or in no orbital, as between the atoms. Most metals' empty p shells aren't projected on, so their neighbours' counts and shares take in part of that weight.", "The empty d shell of Ba is projected on for the shares, and not for the counts.", "The d shell of Ba is wide enough to take in part of the neighbours' states, so its weight at the Fermi level can be too high.", "These states are calculated without spin–orbit coupling, which would split Ba 5p."], "values": {"filled_shells": {"Ba 5p": {"electrons_per_atom": 5.9, "centre_eV": -13.76, "lower_mark_eV": -13.9, "upper_mark_eV": -12.5}, "Ga 4s": {"electrons_per_atom": 1.1, "centre_eV": -6.25, "lower_mark_eV": -9.6, "upper_mark_eV": -2.0}, "Ga 4p": {"electrons_per_atom": 2.1, "centre_eV": -3.37, "lower_mark_eV": -8.1, "upper_mark_eV": -0.8}, "Al 3p": {"electrons_per_atom": 2.2, "centre_eV": -3.47, "lower_mark_eV": -8.6, "upper_mark_eV": -0.9}}, "states_at_the_fermi_level_per_eV_per_atom": 0.25, "mean_states_per_eV_per_atom_in_ranges_from_the_fermi_level": {"−1.5 to 0 eV": 0.33, "−0.3 to 0 eV": 0.29, "0 to 0.3 eV": 0.23, "0 to 1.5 eV": 0.38}, "shares_at_the_fermi_level_percent": {"Ga 4p": 42, "Al 3p": 27, "Ga 4s": 13, "Ba 5d": 9, "the rest": 10}, "states_at_the_fermi_level_per_eV_per_atom_of_its_element": {"Ba 5d": 0.18, "Ga 4s": 0.065, "Ga 4p": 0.21, "Al 3p": 0.18}}, "structure": {"cell": {"a": 4.712, "c": 7.77}, "sites": [["Ba", "1a", 0, 0, 0], ["Ga", "4i", 0, 0.5, 0.3315], ["Al", "1b", 0, 0, 0.5], ["Al", "2h", 0.5, 0.5, 0.1719]], "relaxed_in": "r²SCAN", "starting_structure": "a calculated one from the Alexandria database"}, "ground_state": {"method": "r²SCAN", "program": "our DFT code", "energy_above_hull_meV_per_atom": 68, "magnetic_order": "none"}, "notes_on_the_results": {"notes": ["Within 1.5 eV of the Fermi level the density of states, per eV and atom and averaged over about 0.1 eV, is highest (0.54) at the lower end of that range. Within 1.5 eV of the Fermi level it is lowest (0.19) at −0.40 eV."]}, "run_times": {"this_property": ["Our DFT code, r²SCAN single point with density of states, 2 runs (8 atoms, 320 k-points, 1,764-point k-mesh for the density of states): 12 to 13 s each on 16 vCPUs (AMD EPYC).", "Of these, the runs added for the analysis of the shells (methods run: r²SCAN) used 3.5 vCPU-minutes.", "Of these, the runs added for the analysis of the Fermi level (methods run: r²SCAN) used 3.2 vCPU-minutes.", "A calculation may also rest on runs that weren't added for it."]}}